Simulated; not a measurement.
{"formula": "PbSe", "space_group": "Fm-3m", "property": "a dopant's or impurity's charge states, levels and formation energy", "of": {"defect": "interstitial Co"}, "series": ["Guests between the atoms in PbSe (Fm-3m)", "Co between the atoms in different crystals"], "results": {"r²SCAN+rVV10": {"method": {"name": "r²SCAN+rVV10 supercell at one k-point, searched from several starting structures in PBEsol, corrected for its size, and set against HSE06's band edges, with the energies of the states that are stable or nearly so from a larger supercell of 128 atoms at four k-points", "program": "VASP 6.6.1 for the supercells and the alignment of the band edges, and our DFT code for the host's permittivities, gap in HSE06 and competing phases, with our own scripts for the search, the relaxations and the size correction", "known_error": "As it's run here, against 10 measured levels of interstitials (all in Si or Ge), this method was 0.08 eV off on average, or 7% of the gap (18% at worst), where guessing mid-gap is 27% off. Any that it didn't find in the gap (2) count as at its edge. That passed our mark. For impurities of all sorts it missed our pass mark in Ge, since it lacked over a fifth of the levels and it often mistook the change from one guest to another: 29 levels were 24% of the gap off on average, and mostly too high. The tests of the method as it's run here weren't blind: the calculation, and our rules for which values count, were refined after results on those cases had been seen, though nothing was fitted to them. Formation energies were checked only for 8 interstitial 3d metals in Si, and were 0.43 eV (16%) from measured ones on average, and mostly too low.", "formation_energies": "They are VASP's, all lowered by 0.04 eV, which is our DFT code's difference from it on single points at a charge of +1, each with its own elements. That is because VASP's PAW files here are lighter."}, "values": {"host_band_gap_in_HSE06_eV": 0.72, "stable_charges": [2, 1, 0], "further_charges_may_be_stable": true, "transition_levels": [{"charges": "+2/+1", "above_valence_band_eV": 0.34, "below_conduction_band_eV": 0.38}, {"charges": "+1/0", "above_valence_band_eV": null, "below_conduction_band_eV": null}], "formation_energy_with_fermi_level_at_valence_band_top_eV": {"+2": 0.73, "+1": 1.07, "0": null}, "formation_energy_with_fermi_level_in_mid_gap_eV": 1.43, "growth_for_these_energies": {"favours_the_defect": "most", "chemical_potentials_from_elements_at_0_K_eV": {"Co": 0.0}, "in_equilibrium_with": ["elemental Co"]}, "unpaired_electrons": {"+2": 3, "+1": 2}, "capture_of_a_carrier": {"check_of_the_relaxation_energy": {"method": "r²SCAN+rVV10 in VASP, on its own structures, corrected for each cell's size", "in_the_first_supercell_at_one_k_point_eV": 0.28, "in_128_atoms_with_four_k_points_eV": 0.27}, "charge_before": 2, "captures": "electron", "zero_phonon_line_eV": 0.38, "relaxation_energy_eV": 0.28, "mean_phonon_energy_meV": 12, "huang_rhys_factor": 22.5, "classical_barrier_to_nonradiative_capture_eV": 0.01, "emission_peak_if_radiative_eV": null, "emission_width_at_300_K_eV": null}}, "bader_charges": {"method": "Bader's partition of r²SCAN+rVV10's density in our DFT code, on VASP's structures and spins, in units of e. They are usually much smaller than formal charges.", "by_the_cell's_charge": {"+2": {"guest": 0.69, "nearest_neighbours": [{"element": "Pb", "count": 2, "mean_charge": 0.92, "in_the_perfect_crystal": 0.96}, {"element": "Se", "count": 4, "mean_charge": -0.91, "in_the_perfect_crystal": -0.96}]}, "+1": {"guest": 0.45, "nearest_neighbours": [{"element": "Pb", "count": 2, "mean_charge": 0.9, "in_the_perfect_crystal": 0.96}, {"element": "Se", "count": 4, "mean_charge": -0.93, "in_the_perfect_crystal": -0.96}]}}}, "second_code": {"method": "Our DFT code repeated the stable states in r²SCAN+rVV10 as single points on VASP's structures and spins, with its own PAW files and its own energies of the elements. It then searched each for a lower electronic state, with the spin free and the atoms held. The structures, the band edges, any change in a larger supercell and any hydrogen-like estimate are taken from the first calculation, so those aren't checked.", "levels_above_valence_band": {"(+2/+1)": {"VASP_eV": 0.34, "dft_eV": 0.34, "difference_as_percent_of_the_gap": 0.4}}, "formation_energy_from_the_elements_in_mid_gap": {"VASP_eV": 1.47, "dft_eV": 1.43, "difference_as_percent": -2.6}, "search_by_charge": {"+2": "It found no state more than 0.05 eV lower.", "+1": "It found no state more than 0.05 eV lower."}}}, "HSE06": {"method": {"name": "HSE06 supercell at one k-point, with the atoms relaxed from where r²SCAN+rVV10 left them after a search in PBEsol, and corrected for its size, with r²SCAN+rVV10's changes of energy in a larger supercell of 128 atoms at four k-points", "program": "Our DFT code, after the semilocal runs in VASP 6.6.1, with our own scripts for the search, the relaxations and the size correction", "known_error": "As it's run here, against 9 measured levels of interstitials (all in Si or Ge), this method was 0.13 eV off on average, or 12% of the gap (28% at worst), where guessing mid-gap is 26% off. Any that it didn't find in the gap (2) count as at its edge. That missed our pass mark, since it lacked over a fifth of the levels. It gave no value for 1 more. For impurities of all sorts it missed our pass mark in Ge, since it lacked over a fifth of the levels and it often mistook the change from one guest to another: 30 levels were 24% of the gap off on average, and mostly too high. The tests of the method as it's run here weren't blind: the calculation, and our rules for which values count, were refined after results on those cases had been seen, though nothing was fitted to them."}, "values": {"host_band_gap_eV": 0.72, "stable_charges": [2, 1, 0], "further_charges_may_be_stable": true, "transition_levels": [{"charges": "+2/+1", "above_valence_band_eV": 0.54, "below_conduction_band_eV": 0.18}, {"charges": "+1/0", "above_valence_band_eV": null, "below_conduction_band_eV": null}]}}, "DD-RSH-CAM": {"method": {"name": "DD-RSH-CAM supercell at one k-point, with the atoms relaxed from where r²SCAN+rVV10 left them after a search in PBEsol, and also from where the other hybrid did, and corrected for its size, with r²SCAN+rVV10's changes of energy in a larger supercell of 128 atoms at four k-points", "program": "Our DFT code, after the semilocal runs in VASP 6.6.1, with our own scripts for the search, the relaxations and the size correction", "known_error": "As it's run here, against 9 measured levels of interstitials (all in Si or Ge), this method was 0.23 eV off on average, or 20% of the gap (54% at worst), and mostly too high, where guessing mid-gap is 26% off. Any that it didn't find in the gap (2) count as at its edge. That missed our pass mark, since it lacked over a fifth of the levels. It gave no value for 1 more. For impurities of all sorts it missed our pass mark in Ge, since it lacked over a fifth of the levels and it often mistook the change from one guest to another: 30 levels were 23% of the gap off on average, and mostly too high. The tests of the method as it's run here weren't blind: the calculation, and our rules for which values count, were refined after results on those cases had been seen, though nothing was fitted to them."}, "values": {"host_band_gap_eV": 0.54, "stable_charges": null, "transition_levels": [{"charges": "+2/+1", "above_valence_band_eV": null, "below_conduction_band_eV": null}, {"charges": "+1/0", "above_valence_band_eV": null, "below_conduction_band_eV": null}]}}}, "formation_energy_from_the_elements_in_mid_gap": {"about": "The guest comes from its element at 0 K, and any atom that it replaces returns to its own, so no compound limits their chemical potentials. The Fermi level is in the middle of HSE06's gap, and each method has its own lowest charge there. The elements have r²SCAN's structures and magnetic orders in each method, but for weak moments and moves worth under 0.05 eV, and any change that r²SCAN found in a larger supercell is added in each. Unless it's noted otherwise, the r²SCAN and rev-vdW-DF2 values are VASP's, shifted by our DFT code's difference from it on single points in r²SCAN. The HSE06 value comes from the same code and supercells as its levels, with no dispersion forces. The rev-vdW-DF2 value comes from single points in VASP on r²SCAN's structures and spins, at each charge within 0.5 eV of the lowest in r²SCAN. HSE06's and rev-vdW-DF2's formation energies haven't been checked against measurements. The charge in mid-gap is +1 in r²SCAN+rVV10, +2 in HSE06, +1 in rev-vdW-DF2. HSE06's value rests on elemental Co, and a hybrid is poorly suited to a magnetic metal.", "r²SCAN+rVV10": {"program": "VASP, shifted towards our DFT code", "charge": 1, "energy_eV": 1.43}, "HSE06": {"program": "our DFT code", "charge": 2, "energy_eV": 0.49, "by_charge_with_fermi_level_at_valence_band_top_eV": {"+2": -0.23, "+1": 0.3}}, "rev-vdW-DF2": {"program": "VASP, shifted towards our DFT code", "charge": 1, "energy_eV": 1.83}, "agreement": {"on_the_sign": "they agree", "spread_eV": 1.34, "spread_as_percent_of_the_mean_size": 107}}, "explaining_quantities": {"about": "These are for the first supercell, and the charges that came out stable, except those whose energy is only an estimate. Each functional relaxes from the last one's structure, and stops once it's predicted to gain under 8 meV more (16 in r²SCAN, after its first step), so distances may be a few hundredths of an Å off its own minimum, or still the last one's. One k-point can split bonds that should be equal, by as much as 6% for a soft centre in a narrow gap, and so a splitting of that size doesn't show a real distortion. A guest's move off its site may be false too. Orbitals are Kohn–Sham ones at the supercell's one k-point, which misses the band edges, and count from that functional's own valence-band top with no correction for the cell's charge, so they aren't transition levels. The nearest atoms needn't all be bonded.", "host_band_edges_on_r²SCAN+rVV10's_structure_with_the_mean_potentials_aligned": {"r²SCAN+rVV10": {"valence_band_top_eV": 0.0, "conduction_band_bottom_eV": 0.57}, "HSE06": {"valence_band_top_eV": -0.12, "conduction_band_bottom_eV": 0.6}}, "host_static_permittivity_in_r²SCAN_principal_values": [215.4, 215.4, 215.4], "r²SCAN+rVV10": {"moments_and_shares": "within VASP's atomic spheres", "by_charge": {"+2": {"nearest_atoms_Å": {"Se": [2.46, 2.46, 2.48, 2.5], "Pb": [2.98, 3.0, 3.03, 3.03]}, "largest_move_of_a_host_atom_Å": 0.39, "the_cell's_moment_μB": 3, "moment_on_the_guest_μB": 2.29, "highest_filled_orbital": {"eV": -0.38, "percent_on_the_guest": 1}, "lowest_empty_orbital": {"eV": 0.52, "percent_on_the_guest": 73}}, "+1": {"nearest_atoms_Å": {"Se": [2.36, 2.61, 2.61, 2.64], "Pb": [2.83, 2.87, 2.88]}, "largest_move_of_a_host_atom_Å": 0.3, "the_cell's_moment_μB": 2, "moment_on_the_guest_μB": 1.82, "highest_filled_orbital": {"eV": -0.05, "percent_on_the_guest": 68}, "lowest_empty_orbital": {"eV": 0.84, "percent_on_the_guest": 4}}}}, "HSE06": {"moments_and_shares": "Hirshfeld's and Voronoi's, in our DFT code", "by_charge": {"+2": {"nearest_atoms_Å": {"Se": [2.49, 2.49, 2.5, 2.51], "Pb": [2.99, 3.03, 3.03, 3.03]}, "largest_move_of_a_host_atom_Å": 0.4, "the_cell's_moment_μB": 3, "moment_on_the_guest_μB": 2.48, "highest_filled_orbital": {"eV": -0.42, "percent_on_the_guest": 1}, "lowest_empty_orbital": {"eV": 0.96, "percent_on_the_guest": 7}}, "+1": {"nearest_atoms_Å": {"Se": [2.41, 2.63, 2.63, 2.65], "Pb": [2.87, 2.89, 2.9]}, "largest_move_of_a_host_atom_Å": 0.3, "the_cell's_moment_μB": 2, "moment_on_the_guest_μB": 1.87, "highest_filled_orbital": {"eV": -0.35, "percent_on_the_guest": 41}, "lowest_empty_orbital": {"eV": 1.01, "percent_on_the_guest": 2}}}}, "DD-RSH-CAM": {"moments_and_shares": "Hirshfeld's and Voronoi's, in our DFT code", "by_charge": {"+2": {"is_settled": false, "nearest_atoms_Å": {"Se": [2.52, 2.52, 2.54, 2.54], "Pb": [3.0, 3.04, 3.05, 3.05]}, "largest_move_of_a_host_atom_Å": 0.41, "the_cell's_moment_μB": 3, "moment_on_the_guest_μB": 2.73, "highest_filled_orbital": {"eV": -0.45, "percent_on_the_guest": 0}, "lowest_empty_orbital": {"eV": 0.79, "percent_on_the_guest": 2}}}}}, "structure": {"host": {"relaxed_in": "r²SCAN+rVV10", "relaxed_by": "our DFT code", "cell": {"a": 6.141}, "sites": [["Pb", "4a", 0, 0, 0], ["Se", "4b", 0.5, 0.5, 0.5]], "starting_structure": "a measured one from the Crystallography Open Database"}, "defect_in_r²SCAN+rVV10": {"supercell_vectors_Å": [[9.211, 0.0, -9.211], [0.0, 9.211, -9.211], [9.211, 9.211, 0.0]], "the_16_nearest_atoms_from_the_guest_by_charge_Å": {"+2": [["Se", -1.44, 1.36, 1.46], ["Se", 1.46, 1.36, -1.45], ["Se", -1.42, -1.45, -1.43], ["Se", 1.45, -1.43, 1.45], ["Pb", 1.73, 1.69, 1.73], ["Pb", -1.77, 1.65, -1.77], ["Pb", -1.75, -1.83, 1.67], ["Pb", 1.67, -1.83, -1.75], ["Pb", 1.47, 4.5, -1.58], ["Pb", -1.58, 4.5, 1.47], ["Pb", 4.55, 1.45, -1.58], ["Pb", -1.58, 1.45, 4.55], ["Pb", 4.56, -1.62, 1.49], ["Pb", 1.49, -1.62, 4.56], ["Pb", 1.51, 1.47, -4.63], ["Pb", -4.63, 1.47, 1.51]], "+1": [["Se", -1.34, 1.42, 1.34], ["Se", 1.67, -1.57, 1.25], ["Se", -1.25, -1.58, -1.67], ["Se", 1.65, 1.24, -1.65], ["Pb", -1.51, -1.89, 1.47], ["Pb", 1.91, 1.55, 1.49], ["Pb", -1.51, 1.53, -1.92], ["Pb", 1.79, -1.78, -1.82], ["Pb", -1.36, 1.39, 4.43], ["Pb", -4.45, 1.4, 1.33], ["Pb", -1.36, 4.49, 1.32], ["Se", -1.33, -1.67, 4.45], ["Se", -4.46, -1.67, 1.33], ["Se", 1.73, 1.37, 4.47], ["Se", -4.47, 1.37, -1.74], ["Pb", 1.72, -1.7, 4.39]]}}}, "notes": {"on all the methods": ["Charges from +3 to −1 were calculated, in a supercell of 54 atoms whose images lie 13.0 Å apart. There, at one mean-value k-point, away from Γ, VASP relaxed 93 defect structures with PBEsol, and then, with r²SCAN+rVV10, the best at each charge that the defect held. A relaxation stops, often at its first step in the second functional, once it is predicted to gain under 4 meV more in the first or 8 meV in the second (16 after its first step), and that gain is counted. One that runs out of steps may have up to 50 meV left. The size correction (after Kumagai and Oba) uses a static permittivity of over 200. Of the structures in PBEsol, 64 began from random places, at charges of +2, +1 and 0. An earlier best structure at each such charge was also relaxed further in PBEsol, towards a tolerance of 0.2 meV. Where PBEsol left other forms near the best there, the lowest few were relaxed in r²SCAN+rVV10 too. That stage found no clearly lower state that is counted. Since the first supercell's size can decide between close structures, two more of them, at a charge of +1, were relaxed in r²SCAN+rVV10 in a larger one too. No clearly lower state came of that. Afterwards the best structure was relaxed again in r²SCAN+rVV10 with another net moment: 2 μB at −1. Such starting structures were picked by the spins that a hybrid or a second code had found in a first pass, by close d orbitals, or by the next charge's new spin. That gave a lower state, in the first supercell by 0.37 eV at −1 (from 0 to 2 μB).", "Only its likeliest places and some random ones were calculated, so a lower one may have been missed.", "A guest that takes a host atom's site, and leaves that atom between the others, can count as this defect too, but the search often misses such forms. The values aren't compared with those of the two as separate defects, which may cost less.", "Only the nearest neighbours are listed, so longer bonds may be left out.", "Every value leaves out spin–orbit coupling, which in r²SCAN+rVV10 narrows the host's gap by 0.54 eV (95%).", "The host was relaxed with its symmetry kept. On a coarser k-mesh that both codes took, VASP's gap with the supercell's PAW files differs from our DFT code's in HSE06 by +0.020 eV (+2.7%), and in DD-RSH-CAM by +0.061 eV (+11.4%). The conduction-band bottom is set by our DFT code's gap, so depths below it from VASP's cells would change by as much against VASP's own.", "DD-RSH-CAM's share of exact exchange comes from the electronic permittivity in r²SCAN, and wasn't made self-consistent. Fitted to the screening in the random-phase approximation on r²SCAN's bands, its inverse range is 1.19 Å⁻¹.", "Spin–orbit coupling closes the host's gap in r²SCAN, or nearly does, and may invert its bands, so that gap's change may understate how far the edges move.", "The search can still miss a lower structure. In 91 settled defects of a random sample, twelve further random starting structures at each charge that they held lowered the least energy at some Fermi level by over 0.1 eV in 11, in r²SCAN's first supercell. The median of those falls was 0.4 eV (17% of the gap), and the largest 1.9 eV. Counting unstable charges too, 27 of 424 states fell by over 0.1 eV. This record's search had one more round than was tested there, and how often that still misses a structure wasn't measured.", "To scale any error here, 0.1 eV is 14% of this crystal's gap in HSE06. The tests and other runs of ours that the methods' notes cite mostly used earlier builds of the programs."], "on r²SCAN+rVV10": ["Aligned by the mean electrostatic potential, HSE06's valence-band top lies 0.12 eV below r²SCAN+rVV10's, and its conduction-band bottom 0.03 eV above r²SCAN+rVV10's, whose gap is 0.57 eV with the supercell's settings. Unless it is said below, a deep level stays put while those edges move, so its depth changes by that edge's shift.", "With r²SCAN+rVV10, VASP also relaxed the states that are stable or nearly so in a larger supercell, of 128 atoms whose images lie 17.4 Å apart, and corrected them likewise. That changed their energies by −0.02 eV at +2, +0.03 eV at +1 and +0.21 eV at 0. In that cell they and the perfect crystal were last relaxed with four k-points in place of one, which by itself changed their energies by up to 0.01 eV, except that a state with a trapped or a widely spread carrier kept one, and takes that change from a state without it. The results include those changes, while the structures and the relaxation that follows a capture are the first cell's. Any other charge takes the change of the nearest one that was repeated. Counting from the valence-band top, the first cell alone gave (+2/+1) at 0.29 eV; (+1/0) not settled.", "The level (+1/0) isn't given: a further electron may well be held like the one before it, but this method can't show how deeply. It isn't known whether the defect can turn negative.", "At a charge of +2, with three unpaired electrons and 85% of the atoms' spin on one Co, it has 4 Se at 2.46 to 2.50 Å and 2 Pb at 2.98 to 3.00 Å. At a charge of +1, with two unpaired electrons and 93% of the atoms' spin on one Co, it has 4 Se at 2.36 to 2.64 Å and 2 Pb at 2.83 to 2.87 Å.", "At a charge of +2 the defect can capture an electron from the conduction-band bottom, which frees 0.38 eV. The atoms then move, by 5.2 amu^½ Å in mass-weighted distance, and give 0.28 eV to phonons, so the emission peaks at 0.10 eV. Of that relaxation, 0.11 eV is the correction for the cell's size, mostly for the ions' polarisation beyond it. The motion and its forces are only those within the cell. By the forces that set off that motion, the phonons' mean energy is 12 meV, and so the Huang–Rhys factor is 23. That makes the band 0.14 eV wide at half its height in the cold, and 0.29 eV at 300 K. The two states' parabolas cross 0.01 eV up, which is the classical barrier to capture without light. Any error in HSE06's gap passes into these energies. Stiff modes rule the phonons' mean energy, so the Huang–Rhys factor is a lower bound. This isn't the light of a transition within Co's own d or f shells, which wasn't calculated. By these energies so much of what the capture frees goes to phonons that it would hardly give light, so its peak and width are only for information. In our tests of an earlier version of this method in GaN, emission peaks were 0.15 to 0.9 eV too low, or 4 to 26% of its gap.", "Where Co has a partly filled d or f shell, its levels are less sure, since r²SCAN misplaces such a shell.", "These further numbers aren't settled. By r²SCAN+rVV10's own states, at +3, +2, +1, 0 and −1, (+1/0) lies 0.39 eV inside the conduction band. A carrier in a wide orbital is counted from its band edge there, and moves with it from r²SCAN to HSE06. The energy of so spread an electron depends on the cell. At its one k-point, the perfect crystal's lowest empty level lies 0.33 eV above the conduction-band bottom.", "These numbers aren't settled, and are only for information. With the Fermi level at the valence-band top, the formation energy came out at 1.79 eV or less at a charge of 0. A bound isn't a run's energy, but that of the next charge with a weakly bound carrier added.", "With the Fermi level at the valence-band top, the formation energy is 3.14 eV at a charge of −1. By these runs that charge is never stable, and in a larger cell the defect may not keep it.", "The chemical potentials rest on energies at 0 K in r²SCAN+rVV10, by our DFT code, of the elements, the host and any competing phases, each relaxed within its symmetry and searched for lower magnetic states in small cells. Those phases were picked from lists of known and predicted crystals by earlier calculations and learned potentials' estimates, so one may have been missed. Unmeasured cells that seem to be only the host with a little of the guest weren't counted."], "on HSE06": ["Our DFT code then relaxed the perfect cell and six of the defect's structures in HSE06, on the same lattice but without dispersion forces. The perfect cell's atoms hardly moved. The valence-band top is the perfect cell's highest level, moved by HSE06's step from its k-point to the true top, and the gap of 0.7 eV is HSE06's by our DFT code.", "At each structure's end our DFT code searched for a lower electronic state, with the net spin free. The atoms were held in that search, so it can miss a state that is lower only once they have moved. For the states that count it found none more than 0.03 eV lower.", "With r²SCAN+rVV10, VASP also relaxed the states that are stable or nearly so in a larger supercell, of 128 atoms whose images lie 17.4 Å apart, and corrected them likewise. That changed their energies by −0.02 eV at +2, +0.03 eV at +1 and +0.21 eV at 0. In that cell they and the perfect crystal were last relaxed with four k-points in place of one, which by itself changed their energies by up to 0.01 eV, except that a state with a trapped or a widely spread carrier kept one, and takes that change from a state without it. HSE06 wasn't run in that cell, and its energies at those charges are given the same changes. Any other charge takes the change of the nearest one that was repeated.", "As the Fermi level rises through the gap, the defect's charge goes from +2 to +1, then 0. (+2/+1) lies 0.54 eV above the valence-band top and 0.18 eV below the conduction-band bottom. (+1/0) isn't settled: at a charge of 0, a further electron may well be held like the one before it, but this method can't show by how much. It isn't known whether the defect can turn negative.", "Counting from the valence-band top, the study from r²SCAN+rVV10's energies, in the same gap, has (+2/+1) at 0.34 eV; (+1/0) not settled.", "At a charge of +2, with three unpaired electrons and 83% of the atoms' spin on one Co, it has 4 Se at 2.50 Å and 4 Pb at 2.99 to 3.03 Å. At a charge of +1, with two unpaired electrons and 92% of the atoms' spin on one Co, it has 4 Se at 2.41 to 2.65 Å and 3 Pb at 2.87 to 2.90 Å.", "In HSE06 some of the charge is in a band at a charge of −1, so that state is left out.", "The defect's own relaxation in HSE06 gained 0.02 eV at +2, 0.02 eV at +1 and 0.12 eV at 0.", "At a charge of +1 the defect can capture a hole from the valence-band top, which frees 0.54 eV. The atoms then move, by 5.2 amu^½ Å in mass-weighted distance, and give 0.33 eV to phonons, so the emission peaks at 0.21 eV. Of that relaxation, 0.07 eV is the correction for the cell's size, mostly for the ions' polarisation beyond it. The motion and its forces are only those within the cell. By the forces that set off that motion, the phonons' mean energy is 14 meV, and so the Huang–Rhys factor is 24. That makes the band 0.16 eV wide at half its height in the cold, and 0.31 eV at 300 K. The two states' parabolas cross 0.03 eV up, which is the classical barrier to capture without light. Any error in HSE06's gap passes into these energies. Stiff modes rule the phonons' mean energy, so the Huang–Rhys factor is a lower bound. This isn't the light of a transition within Co's own d or f shells, which wasn't calculated. By these energies so much of what the capture frees goes to phonons that it would hardly give light, so its peak and width are only for information. This hybrid's light, as it's calculated here, wasn't checked against measurement. This capture's relaxation rests on one k-point in the first supercell, and has no usable check on more. ", "Where Co has a partly filled d or f shell, its levels are less sure, since its starting structures and spins come from semilocal functionals, and a hybrid too can misplace such a shell.", "These further numbers aren't settled. By HSE06's own states, at +2, +1, 0 and −1, (+1/0) lies 0.33 eV inside the conduction band. The energy of so spread an electron depends on the cell. At its one k-point, the perfect crystal's lowest empty level lies 0.36 eV above the conduction-band bottom, and the electron gains up to 0.08 eV by exchange with itself."], "on DD-RSH-CAM": ["Our DFT code then relaxed the perfect cell and seven of the defect's structures in DD-RSH-CAM, on the same lattice but without dispersion forces. The perfect cell's atoms hardly moved. The valence-band top is the perfect cell's highest level, moved by DD-RSH-CAM's step from its k-point to the true top, and the gap of 0.5 eV is DD-RSH-CAM's by our DFT code. DD-RSH-CAM's share of exact exchange falls from 100% at short range to 6% at long range, which is the inverse of the crystal's electronic permittivity, and is half way between at 0.4 Å.", "At each structure's end our DFT code searched for a lower electronic state, with the net spin free. The atoms were held in that search, so it can miss a state that is lower only once they have moved. At a charge of 0 the state that counts is that search's, with three unpaired electrons, and lies 0.62 eV below the state with one unpaired electron from which the search began, which is part of its gain on relaxing.", "At a charge of +1 the defect was also relaxed from the structure and spin that it has in HSE06, which gave no clearly lower state that it holds tightly.", "With r²SCAN+rVV10, VASP also relaxed the states that are stable or nearly so in a larger supercell, of 128 atoms whose images lie 17.4 Å apart, and corrected them likewise. That changed their energies by −0.02 eV at +2, +0.03 eV at +1 and +0.21 eV at 0. In that cell they and the perfect crystal were last relaxed with four k-points in place of one, which by itself changed their energies by up to 0.01 eV, except that a state with a trapped or a widely spread carrier kept one, and takes that change from a state without it. DD-RSH-CAM wasn't run in that cell, and its energies at those charges are given the same changes. Any other charge takes the change of the nearest one that was repeated.", "As the Fermi level rises through the gap, the defect's charge seems to go from +2 to +1, then 0. (+2/+1) isn't settled: at a charge of +1, a further electron may well be held like the one before it, but this method can't show by how much. (+1/0) isn't settled: at a charge of +1, a further electron may well be held like the one before it, but this method can't show by how much. It isn't known whether the defect can turn negative.", "Counting from the valence-band top, the study from r²SCAN+rVV10's energies, in HSE06's gap of 0.7 eV, has (+2/+1) at 0.34 eV; (+1/0) not settled. That puts (+2/+1) 0.38 eV below HSE06's conduction-band bottom.", "At a charge of +2, with three unpaired electrons and 91% of the atoms' spin on one Co, it has 4 Se at 2.53 Å and 4 Pb at 3.00 to 3.05 Å.", "In DD-RSH-CAM some of the charge is in a band at a charge of −1, so that state is left out.", "The defect's own relaxation in DD-RSH-CAM gained 0.07 eV at +2, 0.31 eV at +1 and 0.67 eV at 0.", "Where Co has a partly filled d or f shell, its levels are less sure, since its starting structures and spins come from semilocal functionals, and a hybrid too can misplace such a shell.", "These further numbers aren't settled. By DD-RSH-CAM's own states, at +2, +1, 0 and −1, (+2/+1) lies 0.17 eV inside the conduction band, and (+1/0) lies 0.34 eV inside the conduction band. The energy of so spread an electron depends on the cell. At its one k-point, the perfect crystal's lowest empty level lies 0.36 eV above the conduction-band bottom, and the electron gains up to 0.10 eV by exchange with itself."]}, "run_times": ["HSE06 single point, with a search for lower states, in our DFT code, 2 runs (54 to 55 atoms): 526 to 1,099 s each on 8 vCPUs (AMD EPYC, Intel Xeon).", "HSE06 relaxation, with a search for lower states, in our DFT code, 7 runs (54 to 55 atoms): 177 to 7,160 s each on 8 vCPUs (AMD EPYC, Intel Xeon).", "HSE06 band edges of the host in our DFT code (2 atoms): 6 s on 16 vCPUs (AMD EPYC).", "DD-RSH-CAM single point, with a search for lower states, in our DFT code (54 atoms): 968 s on 8 vCPUs (Intel Xeon).", "DD-RSH-CAM relaxation, with a search for lower states, in our DFT code, 8 runs (54 to 55 atoms): 617 to 33,462 s each on 8 vCPUs (Intel Xeon).", "DD-RSH-CAM band edges of the host in our DFT code (2 atoms): 7 s on 16 vCPUs (AMD EPYC).", "HSE06 single point of a reference in our DFT code (2 atoms): 239 s on 8 vCPUs (AMD EPYC).", "r²SCAN+rVV10 single point, with a search for lower states, in our DFT code, 3 runs (54 to 55 atoms): 74 to 464 s each on 8 vCPUs (Intel Xeon).", "r²SCAN+rVV10 single point of a reference in our DFT code (2 atoms): 22 s on 8 vCPUs (AMD EPYC)."]}